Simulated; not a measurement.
{"formula": "SrPt2AlSi", "space_group": "I-4m2", "property": "Bader charges", "method": {"name": "r²SCAN, with Bader's analysis of the density", "program": "our DFT code", "known_error": "In our tests on over 100 crystals, our DFT code's and VASP's mean charges of an element differed by 0.01 e in the median, and by about 0.3 e at most, in perchlorates, where our DFT code's match a calculation with all the electrons."}, "notes": ["A Bader charge is not an oxidation state: in a salt it's usually smaller, and in an alloy it also counts how the atoms share the space.", "Our own script averages the atoms' charges, and gives any maximum of the density on a bond between two like atoms of a non-metal or metalloid to those atoms.", "Electrons between the atoms, as in an electride, count as an atom's unless the density has a maximum there.", "The values leave out spin–orbit coupling."], "structure": {"cell": {"a": 4.234, "c": 10.773}, "sites": [["Sr", "2a", 0, 0, 0], ["Pt", "4e", 0, 0, 0.3684], ["Al", "2c", 0, 0.5, 0.25], ["Si", "2d", 0, 0.5, 0.75]], "relaxed_in": "r²SCAN", "starting_structure": "a calculated one from the Alexandria database"}, "values": {"mean_charges_e": {"Sr": 1.42, "Pt": -2.1, "Al": 1.97, "Si": 0.82}, "mean_basin_volumes_Å3": {"Sr": 17.5, "Pt": 29.4, "Al": 6.7, "Si": 13.6}}, "ground_state": {"method": "r²SCAN", "program": "our DFT code", "energy_above_hull_meV_per_atom": 111, "magnetic_order": "none"}, "run_times": {"this_property": ["Our DFT code, r²SCAN single point with Bader charges (5 atoms, 864 k-points): 24 s on 4 vCPUs (Intel Xeon)."]}}